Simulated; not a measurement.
{"formula": "Y6Co2Te", "space_group": "Immm", "property": "Bader charges", "method": {"name": "r²SCAN, with Bader's analysis of the density", "program": "our DFT code", "known_error": "In our tests on over 100 crystals, our DFT code's and VASP's mean charges of an element differed by 0.01 e in the median, and by about 0.3 e at most, in perchlorates, where our DFT code's match a calculation with all the electrons."}, "notes": ["Sites are numbered by element in the order of the structure's list, and are given only where an element's atoms differ by 0.05 e or more.", "A Bader charge is not an oxidation state: in a salt it's usually smaller, and in an alloy it also counts how the atoms share the space.", "Our own script averages the atoms' charges, and gives any maximum of the density on a bond between two like atoms of a non-metal or metalloid to those atoms.", "Electrons between the atoms, as in an electride, count as an atom's unless the density has a maximum there.", "The values leave out spin–orbit coupling.", "The remaining notes are on the crystal's structure and ground state.", "r²SCAN can give a metal moments that are too large, or that the real one lacks, and can choose the wrong order."], "values": {"mean_charges_e": {"Y": 1.05, "Co": -2.22, "Te": -1.86}, "charges_of_unlike_sites_e": {"Y1": 0.78, "Y2": 1.17, "Y3": 1.19, "Te1": -1.82, "Te2": -1.9}, "mean_basin_volumes_Å3": {"Y": 22.3, "Co": 28.8, "Te": 42.3}}, "structure": {"cell": {"a": 9.448, "b": 9.712, "c": 10.186}, "sites": [["Y", "8l", 0, 0.2975, 0.2326], ["Y", "8m", 0.1783, 0, 0.1732], ["Y", "8n", 0.2855, 0.3192, 0], ["Co", "4g", 0, 0.1619, 0], ["Co", "4i", 0, 0, 0.391], ["Te", "2b", 0, 0.5, 0.5], ["Te", "2d", 0.5, 0, 0.5]], "relaxed_in": "r²SCAN", "starting_structure": "a calculated one from the Alexandria database"}, "ground_state": {"method": "r²SCAN", "program": "our DFT code", "energy_above_hull_meV_per_atom": 98, "magnetic_order": "ferrimagnetic"}, "run_times": {"this_property": ["Our DFT code, r²SCAN single point with Bader charges (18 atoms, 192 k-points, spin-polarised): 2.8 min on 16 vCPUs (Intel Xeon)."]}}